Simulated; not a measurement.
{"fragment": "CH3C(CH)CH2", "formula": "C4H6", "face": "Al₃Ta(110)", "about": "Part of a network of reactions for the thermal atomic layer deposition of Al3Ta on itself. The slab was cut from the crystal at rev-vdW-DF2's lattice (a = 3.846, c = 8.550 Å), and is 8.1 Å thick, with its lowest 57% of atoms held and Al outermost. In rev-vdW-DF2 it had the lowest surface energy of 23 endings of 9 low-index faces that aren't polar, each in its smallest cell, at chemical potentials midway between those of the film's equilibria with its two neighbouring solids. In rev-vdW-DF2's tests of this slab with Cl, CO and an adatom, a finer k-mesh than the energies' moved an energy of adsorption by up to 0.01 eV (0.7%), a wider cell (where the site was the same) by 0.01 eV (0.6%), and more held layers by 0.04 eV (2.3%), where the percentages are of those energies' mean size.", "method": "Plane-wave PAW DFT. rev-vdW-DF2 made the structures and vibrations, from starts that learned potentials proposed, and r²SCAN+rVV10, optB88-vdW and RPBE are single points on those structures. optB88-vdW is close kin to rev-vdW-DF2, so their agreement shows little, and RPBE has no dispersion, so it binds large fragments too weakly. A star marks what is adsorbed. Each fragment is alone in its cell on a clean face, where a film that grows is crowded and rough. Energies are electronic, with no zero-point energy unless they say so. The slab is Al66Ta18, with its lowest 48 atoms held, in a cell of 1.40 nm² by 25 Å, with a dipole correction. Its k-mesh is 2×2 shifted for structures and 3×3 for energies, which are extrapolated from a Gaussian smearing of 0.2 eV. Each energy had a search for lower electronic states. rev-vdW-DF2's also tested for a magnet, and the other methods have spin only where it found one. Free molecules and solids were relaxed in rev-vdW-DF2 too, in cells and meshes of their own, and each method has one cutoff for them and the slab. Atoms count as bonded within 1.22 times the sum of their covalent radii plus 0.1 Å, and hollows of different stacking aren't told apart. Wavenumbers are with the slab held still, so by the reduced mass the stretch of a bond to one of its atoms is too low, by up to about half where that atom is much the lighter.", "search": "The learned potential PET-MAD relaxed 112 starts, which were made by docking it at random sites. It then tried 64 changes to the lowest. Another learned potential relaxed 144 more starts. DFT relaxed 5 of the proposed structures.", "known_errors": ["Against 9 binding energies of H, O and small molecules on Ru, Rh and Ir, derived from measurements, the mean absolute error was 0.33 eV (29% of the mean size) in rev-vdW-DF2, 0.49 (43%) in r²SCAN+rVV10, 0.33 (29%) in optB88-vdW and 0.29 (25%) in RPBE. In rev-vdW-DF2, all of them were too strong. RPBE's error is mostly that of NH₃ and two alkanes, which it binds too weakly or not at all. In rev-vdW-DF2, 7 differences between them of over 0.2 eV (0.61 on average) were 25% off, and 100% had the right sign. So rev-vdW-DF2 missed our pass mark (0.2 eV and 25%, with differences under 50% off and 85% right in sign). Trends between faces are barely tested. No measured case had a halogen, a precursor or a large ligand, or was on Mo or a compound.", "A random 75 early fragments were searched again, about three times as hard and from another seed. In rev-vdW-DF2 that found a state over 0.1 eV lower (3% of a mean formation energy) in 6 of them, by at most 0.8 eV. The larger ones among them had had about 50 to 65 starts on PET-MAD, where later ones have 112."], "first_starts_that_became_something_else_on_PET-MAD": {"cyclo[C(CH3)CH2CH]*": 2}, "formation_energy_eV": {"reaction": "4 CH4(g) → CH3C(CH)CH2* + 5 H2(g)", "rev-vdW-DF2": 3.76, "r²SCAN+rVV10": 4.3, "optB88-vdW": 3.67, "RPBE": 4.87, "range": "1.20 eV, 29% of their mean size (0.63 eV without RPBE)", "signs": "agree"}, "in_rev-vdW-DF2": {"bonded": "C to 2 Al; C to 1 Al", "bonds_to_the_slab_Å": {"C1–Al(s)": [2.06, 2.15], "C4–Al(s)": [2.25]}, "own_bonds_Å": {"C1–C3": 1.41, "C3–C4": 1.44, "C3–C7": 1.51}, "bader_charge_e": -1.55, "bader_charges_e": {"C1": -1.09, "C3": 0.0, "C4": -0.47, "C7": 0.01}, "work_function_eV": {"clean": 4.01, "with_it": 3.87}, "largest_move_of_a_slab_atom_Å": 0.38, "wavenumbers_cm-1": "91 105 114 161 231 247 329 436 558 571 647 780 848 883 984 1007 1051 1134 1273 1334 1357 1396 1419 1441 2901 2907 2913 2972 2993 3023", "poses_and_their_eV_above_it_on_the_structures_mesh": [["C to 2 Al; C to 1 Al", 0.0], ["C to 2 Al", 0.03], ["C to 1 Al and 1 Ta; C to 1 Al", 0.14], ["C to 2 Al and 1 Ta; C to 1 Al (×2)", 0.21]], "structure_Å": "C1 0.00 0.00 1.70; H2 -0.26 -0.93 2.24; C3 -0.59 1.12 2.32; C4 -0.29 2.51 2.06; H5 0.79 2.67 1.89; H6 -0.65 3.19 2.85; C7 -1.71 0.90 3.30; H8 -1.93 -0.17 3.46; H9 -1.49 1.37 4.28; H10 -2.63 1.38 2.93; Al(s) -1.30 -0.46 0.05; Al(s) 1.42 -0.35 0.25; Al(s) -1.22 3.51 0.27"}, "run_times": ["a search for a fragment's poses with the learned potential PET-MAD (94 atoms): 368 s on 16 vCPUs (AMD EPYC).", "relaxations with a learned potential, and not DFT (94 atoms): 21 s on one shared H100.", "rev-vdW-DF2 relaxation of a slab, 6 runs (84 to 94 atoms): 35 to 202 s each on 16 vCPUs (AMD EPYC).", "rev-vdW-DF2 single point on a slab, with a search for lower electronic states, 4 runs (84 to 94 atoms): 18 to 492 s each on 16 vCPUs (AMD EPYC, Intel Xeon).", "r²SCAN+rVV10 single point on a slab, with a search for lower electronic states, 2 runs (84 to 94 atoms): 126 to 153 s each on 16 vCPUs (AMD EPYC).", "optB88-vdW single point on a slab, with a search for lower electronic states, 2 runs (84 to 94 atoms): 29 to 110 s each on 16 vCPUs (AMD EPYC, Intel Xeon).", "RPBE single point on a slab, with a search for lower electronic states, 2 runs (84 to 94 atoms): 28 to 67 s each on 16 vCPUs (AMD EPYC).", "rev-vdW-DF2 force constants of an adsorbate by finite differences in the DFT code, 2 runs (94 atoms): 624 to 828 s each on 16 vCPUs (AMD EPYC, Intel Xeon)."]}